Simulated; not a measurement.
{"formula": "K3BAs2", "space_group": "C2/c", "property": "point defect", "of": {"defect": "Ge on As's site"}, "method": {"name": "r²SCAN+rVV10 supercell at one k-point, searched from several starting structures in PBEsol, corrected for its size, and set against HSE06's band edges", "program": "VASP 6.6.1, with our DFT code for the band edges and the permittivity, and pydefect 0.10.1 for the correction", "known_error": "Twenty-four acceptors' levels were 0.26 eV from measured ones on average, and mostly too deep, and localised holes were up to 0.8 eV too deep; formation energies were 0.5 eV off for Schottky and Frenkel pairs, nearly all in halides, and a like calculation of neutral oxygen vacancies was 0.8 eV off."}, "notes": ["Charges from +1 to −1 were calculated, in a supercell of 48 atoms whose images lie 10.5 Å apart. There, at one mean-value k-point, away from Γ, VASP relaxed eight defect structures with PBEsol, and then, with r²SCAN+rVV10, the best at each charge that the defect held. A relaxation stops, often at its first step in the second functional, once it is predicted to gain under 4 meV more in the first or 8 meV in the second, and that gain is counted. One that runs out of steps may have up to 50 meV left. The size correction (after Kumagai and Oba) uses a static permittivity of 6.6 to 11.4 by axis.", "Only the nearest neighbours are listed, so longer bonds may be left out.", "The remaining notes are on the crystal's structure and ground state.", "The gap in r²SCAN+rVV10 is typically 20 to 30% too narrow, by our tests."], "caution": "Some of these results are doubtful; see the notes after them.", "values": {"host_band_gap_eV": 2.1, "stable_charges": [0, -1], "further_charges_may_be_stable": true, "transition_levels": [{"charges": "0/-1", "above_valence_band_eV": 1.43, "below_conduction_band_eV": 0.68, "kind": "hole localised at the defect"}], "formation_energy_with_fermi_level_at_valence_band_top_eV": {"0": 1.24, "-1": 2.67}, "formation_energy_with_fermi_level_in_mid_gap_eV": 1.24, "growth_for_these_energies": {"favours_the_defect": "most", "chemical_potentials_from_elements_at_0_K_eV": {"Ge": -0.52, "As": -1.03}, "in_equilibrium_with": ["solid B₆As from the Materials Project", "solid K₃As from the Materials Project", "solid K₅GeAs₃ from OQMD"]}, "unpaired_electrons": {"0": 1, "-1": 0}}, "structure": {"cell": {"a": 9.483, "b": 8.987, "c": 9.194, "beta": 111.88}, "sites": [["K", "4e", 0, 0.1475, 0.25], ["K", "8f", 0.2025, 0.4467, 0.982], ["B", "4e", 0, 0.7838, 0.25], ["As", "8f", 0.1324, 0.2214, 0.6424]], "relaxed_in": "r²SCAN+rVV10", "starting_structure": "a calculated one from the Materials Project"}, "ground_state": {"method": "r²SCAN+rVV10", "program": "our DFT code", "energy_above_hull_meV_per_atom": 0, "magnetic_order": "none"}, "notes_on_the_results": {"notes": ["Aligned by the mean electrostatic potential, HSE06's valence-band top lies 0.16 eV below r²SCAN+rVV10's, and its conduction-band bottom 0.14 eV above r²SCAN+rVV10's, whose gap is 1.81 eV with the supercell's settings. Unless it is said below, a deep level stays put while those edges move, so its depth changes by that edge's shift.", "At the level (0/−1) the hole is localised on and around one Ge (one with 1 B and 9 K neighbours). Its energy is taken from the orbital that it empties, in the distorted cell with that orbital filled, since r²SCAN would spread it out, and moves with the valence-band top from r²SCAN to HSE06. In our tests holes that spread this far over their neighbours came out 0.2 to 0.3 eV too deep in a cell of the usual size. It isn't known whether the defect can turn positive, since no starting structure put a second hole into the first one's distortion.", "At a charge of −1, it has 1 B at 1.91 Å, where As had 1 B at 1.87 Å. At a charge of 0 the defect has the localised hole. 39% of its orbital is on one Ge, with 19% on one As nearby. The Ge's bond to B, of 1.91 Å, lengthens by 0.02 Å, and its 9 bonds to K, of 3.30 to 3.99 Å, lengthen by between 0.01 and 0.11 Å.", "The following capture's numbers are only for information, and aren't settled, since the carrier is loosely trapped, and in GaN such a one's emission came out 0.8 eV too low. At a charge of 0 the defect can capture an electron from the conduction-band bottom, which frees 0.68 eV. The atoms then move, by 1.9 amu^½ Å in mass-weighted distance, and give 0.28 eV to phonons, so the emission peaks at 0.39 eV. Of that relaxation, 0.18 eV is the correction for the cell's size, mostly for the ions' polarisation beyond it. The motion and its forces are only those within the cell. By the forces that set off that motion, the phonons' mean energy is 49 meV, and so the Huang–Rhys factor is 5.8. That makes the band 0.28 eV wide at half its height in the cold, and 0.32 eV at 300 K. The two states' parabolas cross 0.14 eV up, which is the classical barrier to capture without light. Any error in HSE06's gap passes into these energies.", "These further numbers aren't settled. A state at a charge of +1 isn't counted, since this method can't put a further, loosely held hole on the same footing as the trapped first one. If it is counted, then by r²SCAN+rVV10's own states, at +1, 0 and −1, without the trapped one, (+1/0) lies 0.18 eV above the valence-band top."]}, "run_times": {"this_property": ["Our DFT code, r²SCAN single point, 2 runs (12 atoms): 8 s (32 k-points) and 21 s (128 k-points) on 4 vCPUs (AMD EPYC).", "Our DFT code, r²SCAN single point with band energies (12 atoms, 32 k-points, bands at 72 k-points): 10 s on 16 vCPUs (AMD EPYC).", "Our DFT code, r²SCAN single point with band energies, 2 runs (12 atoms, 32 k-points): 11 s (bands at 15 k-points) and 15 s (bands at 21 k-points) on 4 vCPUs (AMD EPYC).", "Our DFT code, HSE06 single point with band energies (12 atoms, 45 k-points, bands at 4 k-points): 2.8 min on 16 vCPUs (AMD EPYC).", "Our DFT code, r²SCAN single point with band energies (12 atoms, 75 k-points, bands at 4 k-points): 11 s on 4 vCPUs (AMD EPYC).", "Our DFT code, r²SCAN DFPT Γ-point phonons, permittivity and Born charges with their ground state (12 atoms, 45 k-points, further k-points of its own for the field's response): 36 s on 16 vCPUs (AMD EPYC).", "pydefect, finite-size charge corrections, 14 runs: 2 to 3 s each on 4 vCPUs (AMD EPYC), summing to 33 s.", "Its runs, timed or not, include those on the perfect crystal, and any on an element, but not those behind its hull of competing phases."]}}